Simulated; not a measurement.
{"formula": "HgBeTe2", "space_group": "I-42d", "property": "point defect", "of": {"defect": "V on Hg's site"}, "method": {"name": "HSE06 supercell at one k-point, with the atoms held where r²SCAN+rVV10 left them after a search in PBEsol, and corrected for its size", "program": "VASP 6.6.1, with our DFT code for the band gap and the permittivities, and pydefect 0.10.1 for the correction", "known_error": "Twelve levels of V to Ni in five semiconductors, none an oxide or halide, lay 0.2 eV too near the valence band on average and up to 0.75."}, "notes": ["Charges from +3 to −3 were calculated, in a supercell of 48 atoms whose images lie 11.3 Å apart. There, at one mean-value k-point, away from Γ, VASP relaxed 35 defect structures with PBEsol, and then, with r²SCAN+rVV10, the best at each charge that the defect held. A relaxation stops, often at its first step in the second functional, once it is predicted to gain under 4 meV more in the first or 8 meV in the second, and that gain is counted. One that runs out of steps may have up to 50 meV left. The size correction (after Kumagai and Oba) uses a static permittivity of 14.5 to 15.0 by axis.", "Where V has a partly filled d or f shell, its levels are less sure, since its structures and spins come from semilocal functionals, and a hybrid too can misplace such a shell.", "Only the nearest neighbours are listed, so longer bonds may be left out.", "The remaining notes are on the crystal's structure and ground state.", "The gap in r²SCAN+rVV10 is typically 20 to 30% too narrow, by our tests.", "With spin–orbit coupling a gap in r²SCAN+rVV10 is usually too narrow, so it needn't be nearer the real one than the gap without."], "structure": {"cell": {"a": 6.127, "c": 11.804}, "sites": [["Hg", "4a", 0, 0, 0], ["Be", "4b", 0, 0, 0.5], ["Te", "8d", 0.3021, 0.25, 0.125]], "relaxed_in": "r²SCAN+rVV10", "starting_structure": "a calculated one from the Alexandria database"}, "values": {"host_band_gap_eV": 1.91, "stable_charges": [1, 0], "transition_levels": [{"charges": "+1/0", "above_valence_band_eV": 0.28, "below_conduction_band_eV": 1.62}]}, "ground_state": {"method": "r²SCAN+rVV10", "program": "our DFT code", "energy_above_hull_meV_per_atom": 13, "magnetic_order": "none"}, "notes_on_the_results": {"notes": ["VASP then ran HSE06 on six of the defect's structures and on the perfect cell, with the atoms held. Those are the states that were stable in r²SCAN or might become so, with any other spin that lay lowest in PBEsol but that neither of the two could hold, and the hybrid hasn't tested any other charge. The valence-band top is the perfect cell's highest level, moved by r²SCAN's step from its k-point to the true top, and the gap of 1.9 eV is HSE06's by our DFT code. These values leave out spin–orbit coupling, which narrows the ground state's gap by 0.27 eV.", "As the Fermi level rises through the gap, the defect's charge goes from +1 to 0. (+1/0) lies 0.28 eV above the valence-band top and 1.62 eV below the conduction-band bottom. No negative state was found to be stable in the gap (though the crossing (0/−1) lies only 0.03 eV inside the conduction band).", "Counting from the valence-band top, the study from r²SCAN+rVV10's energies, in the same gap, has (+1/0) at 0.55 eV; (0/−1) at 1.78 eV.", "At a charge of +1, with two unpaired electrons and 86% of the atoms' spin on one V, it has 4 Te at 2.69 Å, where Hg had 4 Te at 2.82 Å. At a charge of 0, with three unpaired electrons and 93% of the atoms' spin on one V, it has 4 Te at 2.73 to 2.78 Å, where Hg had 4 Te at 2.82 Å.", "In HSE06 some of the charge is in a band at a charge of +3 and −3, so those are left out."]}, "run_times": {"this_property": ["Our DFT code, r²SCAN single point, 2 runs (8 atoms): 9 s (75 k-points) and 15 s (200 k-points) on 4 vCPUs (AMD EPYC).", "Our DFT code, r²SCAN single point with band energies, 3 runs (8 atoms): from 8 s (5×5×5 k-mesh, bands at 4 k-points) to 14 s (75 k-points, bands at 19 k-points) on 4 vCPUs (AMD EPYC), summing to 36 s.", "Our DFT code, HSE06 single point with band energies (8 atoms, 75 k-points, bands at 3 k-points): 49 s on 16 vCPUs (AMD EPYC).", "Our DFT code, r²SCAN DFPT Γ-point phonons, permittivity and Born charges with their ground state (8 atoms, 5×5×5 k-mesh, 7×7×7 k-mesh for the density and further k-points of its own for the field's response): 84 s on 16 vCPUs (AMD EPYC).", "pydefect, finite-size charge corrections, 45 runs: 2 to 3 s each on 4 vCPUs, summing to 1.7 min.", "Its runs, timed or not, include those on the perfect crystal, and the semilocal search for the defect's structures."]}}